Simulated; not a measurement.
{"formula": "Ba4Ag2Zn", "space_group": "I4/mmm", "property": "relaxed structure and formation energy", "method": {"name": "r²SCAN", "program": "dft", "known_error": "On alloys and other crystals with few anions or none in our tests, it missed measured formation enthalpies by 0.05 eV per atom and volumes by 1.5% on average. Its competing phases and elements may have used any of our builds. Put on one zero, their energies agreed within 0.13 meV per atom in nine of ten, but about one magnetic run in fifty ended in another state."}, "notes": ["A learned potential took the relaxation's first steps, and DFT finished it. No distortion of lower symmetry was looked for, except any that an order of spins or orbitals brings, so the crystal may be unstable against one.", "The hull is built from a list of measured and predicted phases of these elements, in the same method. Most of those were relaxed by a learned potential and then loosely by DFT, which in a few left the potential's cell as it was.", "In our tests the cohesive energies of 22 transition metals missed by 0.4 eV per atom on average, and a compound carries its elements' errors in proportion.", "The states at the Fermi level are averaged over about 0.1 eV.", "The formation energy is relative to bcc Ba, fcc Ag and hcp Zn.", "Our list of phases has no other structure of this formula, so none was compared."], "values": {"formation_energy_eV_per_atom": -0.153, "energy_above_hull_meV_per_atom": 63, "cohesive_energy_eV_per_atom": 2.35, "band_gap_eV": 0.0, "states_at_fermi_level_per_eV_per_atom": 1.05, "unenhanced_sommerfeld_coefficient_mJ_per_K2_per_mol_of_atoms": 2.47, "density_g_per_cm3": 5.1, "volume_Å3_per_atom": 38.63, "magnetic_order": "none", "dimensions_of_bonding": 3, "is_polar": false, "nearest_neighbours_Å": {"Ba–Ag": 3.53, "Ba–Zn": 3.53}, "neighbours": {"Ba": "2 Zn at 3.53 Å, 4 Ag at 3.53 Å and 6 Ba (4 at 4.07 and 2 at 4.09 Å)", "Ag": "8 Ba at 3.53 Å [cube]", "Zn": "8 Ba at 3.53 Å [cube]"}, "lowest_mixture_of_other_formulas": [{"formula": "BaAg", "space_group": "Pnma", "share_of_atoms": 0.571, "formation_energy_eV_per_atom": -0.267, "structure_is_from": "the Materials Project"}, {"formula": "Ba2Zn", "space_group": "I4/mmm", "share_of_atoms": 0.429, "formation_energy_eV_per_atom": -0.149, "structure_is_from": "the Materials Project"}], "energy_above_that_mixture_meV_per_atom": 63}, "structure": {"cell": {"a": 8.135, "c": 8.172}, "sites": [["Ba", "8f", 0.25, 0.25, 0.25], ["Ag", "4c", 0, 0.5, 0], ["Zn", "2a", 0, 0, 0]], "relaxed_in": "r²SCAN", "before_relaxation": {"source": "a calculated one from the Alexandria database", "space_group": "I4/mmm", "cell": {"a": 8.21, "c": 8.252}, "sites": [["Ba", "8f", 0.25, 0.25, 0.25], ["Ag", "4c", 0, 0.5, 0], ["Zn", "2a", 0, 0, 0]]}}, "notes_on_the_results": {"notes": ["Weak moments appear on a coarse mesh of k-points, but the finest leaves only a net 0.08 μB in its cell of 7 atoms, which counts as a trace."]}, "run_times": {"relaxation_and_ground_state": ["The learned potential PET-MAD, first guess at the structure, which DFT may not use (7 atoms): 13 s on 4 vCPUs (AMD EPYC).", "r²SCAN single point, 4 runs (7 atoms): from 8 s (5×5×5 k-mesh, light settings) to 21 s (5×5×5 k-mesh, spin-polarised, light settings) on 4 vCPUs (AMD EPYC), summing to 56 s.", "r²SCAN relaxation, 4 runs (7 atoms, 4 steps): from 11 s (7×7×7 k-mesh) to 30 s (7×7×7 k-mesh, spin-polarised) on 16 vCPUs (AMD EPYC), summing to 78 s.", "r²SCAN single point with band energies (7 atoms, 192 k-points, bands at 84 k-points): 24 s on 4 vCPUs (AMD EPYC).", "Together these used 27 vCPU-minutes."]}}